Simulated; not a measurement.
{"material": "amorphous Al₀.₇Ga₀.₃O₁.₀₉N₀.₂₇ on InAs", "family": "amorphous insulators on silicon, germanium and other cubic channels", "design": {"channel": "InAs", "host": "Al", "guest": "Ga", "share": 0.3, "nitrogen": 0.2}, "what": "one cell of amorphous Al₀.₇Ga₀.₃O₁.₀₉N₀.₂₇", "formula": "Al37Ga16N15O57", "method": "Quenched from the melt with the learned potential PET-MAD, which also gave the vibrations, and relaxed with its cell in r²SCAN (our DFT code). The gap with vibrations is from one snapshot, so its difference from the gap at rest is noisy. A gap is at Γ. It passes over one filled level for every 20 anions, and up to as many empty ones that are spread over fewer than ten atoms. Our DFT code is version 0.2.0, and VASP is version 6.6.1, in our patched build r10. PET-MAD gives forces in two ways, as the gradient of its energy and by a quicker direct prediction, which needn't agree with it. This cell was quenched with the gradient, and the glasses in the method's own check against measurements with the direct forces. The optical permittivity is from r²SCAN in VASP.", "check_against_measurements": {"summary": "This method failed its check, against internal photoemission from one group on 12 channels and photoemission from seven groups on silicon. Between channels, a change in the insulator's conduction edge over the channel's valence edge was 0.68 eV off (root mean square), where 0.5 was allowed and predicting no change gives 0.70. A change of insulator was 0.69 eV off for electrons, against 0.64, and 0.87 for holes, against 0.92. Without silica, both were about twice as far off as predicting no change. Against internal photoemission, the conduction edges of insulators other than silica lay 0.5 eV too low on silicon, on average, and 0.5 eV too high on germanium. Barriers for holes were 0.7 eV too high on average, and Al₂O₃'s and HfO₂'s on silicon 0.9 to 2.3 eV too high. Nine of the alloy channels weren't compared, SiGe among them. The channel's gap, which the barrier for electrons subtracts, is unchecked, as are the density, the permittivity and the bonds.", "properties": {}}, "caveats": ["By our own rule, a cell is partly crystallised if its cations' strongest Bragg peak is over half a perfect crystal's. Glassy ones have 0.15 to 0.4 of it, and some lie between.", "The hybrid's gaps of these glasses can miss those of real films by about 2 eV either way. Silica's is 9.9 eV against a measured 8.9 (Afanas'ev and Stesmans, 2000)."], "quench_ps": 13.8, "partly_crystallised": false, "density_g_cm3": 3.698, "optical_permittivity_zz": 3.253, "gap_ev": {"r2scan": 2.959, "hse06": 3.946, "dielectric_dependent_pbe0": 5.197, "dielectric_dependent_pbe0_with_vibrations": 5.1}, "cations": {"Al": {"anions_around": 4.432, "median_bond_angstrom": 1.814}, "Ga": {"anions_around": 4.0, "median_bond_angstrom": 1.904}}, "largest_force_left_ev_angstrom": 0.056, "structure_from_learned_potential": {"lattice_angstrom": [[11.344, 0.0, 0.0], [0.0, 11.344, 0.0], [0.0, 0.0, 11.344]], "sites_fractional": [["Al", 0.06, 0.655, 0.888], ["N", 0.5372, 0.0571, 0.4749], ["O", 0.2933, 0.3775, 0.0063], ["O", 0.084, 0.9002, 0.0037], ["Al", 0.9354, 0.6423, 0.5789], ["Al", 0.7733, 0.0958, 0.1314], ["O", 0.8948, 0.15, 0.7567], ["Ga", 0.6544, 0.1573, 0.4189], ["Al", 0.8256, 0.3033, 0.5603], ["Al", 0.7298, 0.6116, 0.7509], ["Al", 0.6638, 0.8395, 0.1925], ["O", 0.6628, 0.9826, 0.1217], ["O", 0.218, 0.4115, 0.6361], ["O", 0.7508, 0.0996, 0.2931], ["Ga", 0.7016, 0.731, 0.9975], ["Al", 0.3543, 0.4859, 0.6293], ["Al", 0.5147, 0.9083, 0.4077], ["O", 0.9505, 0.0764, 0.1303], ["Al", 0.9098, 0.5252, 0.3795], ["Al", 0.3885, 0.359, 0.8788], ["N", 0.9398, 0.9036, 0.3625], ["Ga", 0.7808, 0.0802, 0.6645], ["O", 0.0014, 0.1584, 0.3525], ["O", 0.3592, 0.9235, 0.4323], ["O", 0.9596, 0.3442, 0.6321], ["O", 0.8702, 0.5972, 0.7036], ["O", 0.4649, 0.4781, 0.2076], ["Ga", 0.878, 0.0498, 0.3902], ["O", 0.3545, 0.607, 0.0478], ["O", 0.4298, 0.3448, 0.6416], ["Ga", 0.3335, 0.6325, 0.8877], ["O", 0.6556, 0.7326, 0.6892], ["O", 0.9993, 0.7841, 0.5917], ["Al", 0.2711, 0.8638, 0.3239], ["O", 0.6282, 0.4947, 0.7487], ["O", 0.4439, 0.7353, 0.8356], ["O", 0.5757, 0.3127, 0.3773], ["O", 0.0355, 0.6711, 0.0434], ["O", 0.5978, 0.5663, 0.4304], ["Al", 0.9526, 0.4274, 0.9071], ["Al", 0.2977, 0.1535, 0.2174], ["O", 0.817, 0.918, 0.7035], ["N", 0.4899, 0.0541, 0.9617], ["Ga", 0.88, 0.7889, 0.2658], ["Al", 0.8045, 0.4084, 0.1402], ["Al", 0.6709, 0.4387, 0.9006], ["Ga", 0.8705, 0.2108, 0.9076], ["Al", 0.6846, 0.6989, 0.4448], ["Al", 0.6057, 0.5338, 0.1615], ["Ga", 0.11, 0.0164, 0.1119], ["O", 0.213, 0.972, 0.2316], ["O", 0.0248, 0.5395, 0.4982], ["Ga", 0.3338, 0.0947, 0.9331], ["O", 0.1258, 0.3312, 0.4245], ["O", 0.5081, 0.8941, 0.7024], ["O", 0.7269, 0.4873, 0.2568], ["Al", 0.496, 0.7388, 0.6853], ["O", 0.1275, 0.998, 0.5], ["N", 0.1745, 0.5221, 0.2071], ["Al", 0.0528, 0.8648, 0.4639], ["Al", 0.3196, 0.4716, 0.1296], ["O", 0.8109, 0.3673, 0.8736], ["N", 0.0284, 0.2774, 0.8955], ["O", 0.9214, 0.4716, 0.0559], ["O", 0.3047, 0.2342, 0.8281], ["Al", 0.3704, 0.0755, 0.4649], ["Al", 0.2897, 0.2511, 0.6677], ["O", 0.313, 0.9439, 0.8672], ["Al", 0.5028, 0.9993, 0.1242], ["Al", 0.0237, 0.2337, 0.7293], ["N", 0.0968, 0.952, 0.7496], ["N", 0.5997, 0.6912, 0.1278], ["O", 0.5267, 0.8909, 0.2575], ["O", 0.0541, 0.5156, 0.8421], ["Ga", 0.4427, 0.6384, 0.436], ["O", 0.4083, 0.6358, 0.605], ["Ga", 0.5038, 0.0514, 0.6487], ["O", 0.6797, 0.3124, 0.6055], ["Al", 0.9571, 0.8064, 0.0152], ["Al", 0.6735, 0.4337, 0.3972], ["N", 0.3599, 0.7162, 0.2977], ["Ga", 0.4258, 0.3776, 0.3381], ["Ga", 0.4359, 0.7248, 0.1425], ["O", 0.362, 0.4964, 0.8019], ["O", 0.6346, 0.8497, 0.9022], ["Al", 0.6671, 0.8903, 0.7553], ["O", 0.3008, 0.3257, 0.2418], ["Al", 0.1732, 0.8814, 0.8682], ["Al", 0.5742, 0.3556, 0.704], ["O", 0.7312, 0.6016, 0.9067], ["Al", 0.1246, 0.1671, 0.4534], ["N", 0.8228, 0.8067, 0.1016], ["Al", 0.9654, 0.2133, 0.2112], ["O", 0.8273, 0.2584, 0.1558], ["O", 0.8248, 0.639, 0.4687], ["O", 0.426, 0.8636, 0.0602], ["O", 0.4416, 0.1099, 0.2128], ["Al", 0.1823, 0.035, 0.6456], ["O", 0.7237, 0.7875, 0.3258], ["O", 0.6686, 0.4362, 0.0577], ["Al", 0.9649, 0.8665, 0.7261], ["O", 0.1553, 0.7722, 0.386], ["O", 0.2678, 0.1525, 0.3796], ["O", 0.7491, 0.1372, 0.9769], ["N", 0.5512, 0.3163, 0.8658], ["Ga", 0.1575, 0.2691, 0.0021], ["O", 0.3657, 0.4865, 0.447], ["O", 0.1969, 0.7224, 0.8607], ["N", 0.1367, 0.1924, 0.6246], ["Al", 0.4648, 0.8868, 0.9055], ["O", 0.9572, 0.7739, 0.8572], ["O", 0.5504, 0.776, 0.4833], ["Al", 0.0145, 0.5578, 0.1534], ["O", 0.092, 0.2838, 0.1589], ["Ga", 0.2122, 0.6399, 0.3083], ["O", 0.9515, 0.6422, 0.2724], ["N", 0.8052, 0.1423, 0.5131], ["Al", 0.0865, 0.4051, 0.5556], ["O", 0.8174, 0.4062, 0.4448], ["Ga", 0.6003, 0.152, 0.8919], ["Al", 0.1315, 0.3798, 0.2772], ["N", 0.3437, 0.0964, 0.6246], ["O", 0.97, 0.4285, 0.2691], ["N", 0.6382, 0.0709, 0.7453], ["N", 0.2269, 0.1293, 0.0584]]}, "structure_after_r2scan": {"lattice_angstrom": [[11.244, 0.092, 0.023], [0.092, 11.465, 0.087], [0.023, 0.087, 11.272]], "sites_fractional": [["Al", 0.0616, 0.6569, 0.8891], ["N", 0.5376, 0.0555, 0.4696], ["O", 0.2932, 0.3774, 0.0084], ["O", 0.0809, 0.9043, 0.9979], ["Al", 0.9384, 0.6395, 0.5819], ["Al", 0.7735, 0.0924, 0.1302], ["O", 0.8923, 0.153, 0.7603], ["Ga", 0.6548, 0.1574, 0.4165], ["Al", 0.8257, 0.3023, 0.5614], ["Al", 0.7297, 0.6103, 0.7503], ["Al", 0.663, 0.8363, 0.1934], ["O", 0.6643, 0.9803, 0.1236], ["O", 0.2172, 0.4079, 0.6359], ["O", 0.7522, 0.1017, 0.2906], ["Ga", 0.703, 0.7305, 0.9976], ["Al", 0.3521, 0.486, 0.6315], ["Al", 0.5155, 0.9075, 0.406], ["O", 0.951, 0.0725, 0.1281], ["Al", 0.9071, 0.528, 0.3813], ["Al", 0.3869, 0.3588, 0.8788], ["N", 0.9383, 0.9025, 0.367], ["Ga", 0.7811, 0.0838, 0.666], ["O", 0.0002, 0.1572, 0.3504], ["O", 0.3586, 0.9227, 0.4304], ["O", 0.9587, 0.3441, 0.6333], ["O", 0.874, 0.5923, 0.7086], ["O", 0.4659, 0.4817, 0.2082], ["Ga", 0.8788, 0.0492, 0.3911], ["O", 0.3559, 0.6072, 0.0449], ["O", 0.4302, 0.3455, 0.6445], ["Ga", 0.3358, 0.6345, 0.8833], ["O", 0.6597, 0.732, 0.6806], ["O", 0.9995, 0.7799, 0.5947], ["Al", 0.2717, 0.8529, 0.3282], ["O", 0.6281, 0.4952, 0.7486], ["O", 0.4451, 0.7366, 0.829], ["O", 0.5769, 0.3161, 0.3793], ["O", 0.0389, 0.6761, 0.045], ["O", 0.5979, 0.5686, 0.4358], ["Al", 0.9552, 0.4309, 0.905], ["Al", 0.3053, 0.1714, 0.2118], ["O", 0.8168, 0.9203, 0.7003], ["N", 0.4907, 0.0512, 0.959], ["Ga", 0.8794, 0.7906, 0.2707], ["Al", 0.8125, 0.411, 0.1458], ["Al", 0.6706, 0.4394, 0.9035], ["Ga", 0.8689, 0.2168, 0.9112], ["Al", 0.683, 0.7004, 0.4551], ["Al", 0.6078, 0.5355, 0.1617], ["Ga", 0.1146, 0.0104, 0.1122], ["O", 0.1999, 0.9366, 0.2256], ["O", 0.0266, 0.5373, 0.4977], ["Ga", 0.3336, 0.0934, 0.9335], ["O", 0.1241, 0.3292, 0.4226], ["O", 0.509, 0.8956, 0.7003], ["O", 0.7284, 0.4905, 0.2597], ["Al", 0.4966, 0.7424, 0.6749], ["O", 0.1262, 0.9984, 0.4985], ["N", 0.1739, 0.5228, 0.2084], ["Al", 0.0546, 0.8635, 0.4678], ["Al", 0.3199, 0.4745, 0.1289], ["O", 0.8128, 0.3715, 0.8743], ["N", 0.0291, 0.2786, 0.8957], ["O", 0.9243, 0.4776, 0.0541], ["O", 0.3041, 0.2344, 0.8291], ["Al", 0.368, 0.0734, 0.4578], ["Al", 0.2884, 0.2512, 0.6662], ["O", 0.3118, 0.9468, 0.8649], ["Al", 0.5024, 0.9964, 0.1221], ["Al", 0.0228, 0.2328, 0.7307], ["N", 0.095, 0.9507, 0.745], ["N", 0.6004, 0.6917, 0.1295], ["O", 0.5223, 0.8881, 0.2553], ["O", 0.0639, 0.5171, 0.8489], ["Ga", 0.4404, 0.6375, 0.436], ["O", 0.4052, 0.6349, 0.605], ["Ga", 0.5039, 0.0526, 0.6448], ["O", 0.6819, 0.3085, 0.6135], ["Al", 0.9573, 0.8092, 0.0157], ["Al", 0.6731, 0.4367, 0.3995], ["N", 0.3583, 0.7098, 0.2979], ["Ga", 0.427, 0.383, 0.3395], ["Ga", 0.4338, 0.7248, 0.1411], ["O", 0.3597, 0.4967, 0.8019], ["O", 0.6362, 0.8479, 0.8991], ["Al", 0.6677, 0.8917, 0.7523], ["O", 0.306, 0.3303, 0.2415], ["Al", 0.1732, 0.8826, 0.8655], ["Al", 0.5745, 0.3574, 0.7074], ["O", 0.7267, 0.602, 0.9067], ["Al", 0.1228, 0.1657, 0.4507], ["N", 0.8225, 0.8043, 0.1043], ["Al", 0.9672, 0.2058, 0.2059], ["O", 0.832, 0.2603, 0.1506], ["O", 0.825, 0.6384, 0.4733], ["O", 0.4277, 0.8623, 0.0558], ["O", 0.4441, 0.1103, 0.2084], ["Al", 0.1816, 0.0354, 0.6433], ["O", 0.7201, 0.7902, 0.3331], ["O", 0.6729, 0.4379, 0.0609], ["Al", 0.9642, 0.865, 0.7251], ["O", 0.1591, 0.7637, 0.4022], ["O", 0.2625, 0.1464, 0.3682], ["O", 0.7478, 0.1387, 0.9776], ["N", 0.5514, 0.3174, 0.8698], ["Ga", 0.1584, 0.2699, 0.0024], ["O", 0.3618, 0.4877, 0.4476], ["O", 0.1974, 0.7255, 0.8583], ["N", 0.1347, 0.1917, 0.6224], ["Al", 0.4658, 0.8858, 0.9001], ["O", 0.9548, 0.7741, 0.8577], ["O", 0.5439, 0.7764, 0.4891], ["Al", 0.0141, 0.5635, 0.1532], ["O", 0.0926, 0.2842, 0.1608], ["Ga", 0.2091, 0.6345, 0.3163], ["O", 0.9526, 0.6448, 0.2752], ["N", 0.8056, 0.1442, 0.5121], ["Al", 0.0858, 0.4016, 0.5547], ["O", 0.8172, 0.4086, 0.4485], ["Ga", 0.5996, 0.1518, 0.8909], ["Al", 0.124, 0.3823, 0.276], ["N", 0.3432, 0.0988, 0.619], ["O", 0.9644, 0.4338, 0.267], ["N", 0.6367, 0.0704, 0.7444], ["N", 0.2282, 0.1288, 0.063]]}, "run_times": ["r²SCAN and HSE06 on the channel's crystal in our DFT code (8 atoms): 52 s on 16 vCPUs (AMD EPYC).", "melt and quench of the insulator on the channel with PET-MAD, 10 runs (288 atoms): 669 to 1,565 s each on 16 vCPUs (AMD EPYC, Intel Xeon).", "r²SCAN relaxation of the stack in our DFT code, 10 runs (288 atoms): 308 to 745 s each on 16 vCPUs (AMD EPYC, Intel Xeon).", "melt, quench and vibrations of the glass with PET-MAD, on its energy's gradient, 6 runs (125 atoms): 3,191 to 5,780 s each on 4 vCPUs (AMD EPYC, Intel Xeon).", "r²SCAN relaxation of the glass in our DFT code, 6 runs (125 atoms): 97 to 884 s each on 16 vCPUs (AMD EPYC, Intel Xeon).", "levels of the glass in our DFT code, once with HSE06 and twice with dielectric-dependent PBE0, 6 runs (125 atoms): 226 to 333 s each on 16 vCPUs (AMD EPYC, Intel Xeon)."]}